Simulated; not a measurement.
{"formula": "Au8Sn2Si", "space_group": "C2/m", "property": "optical response and colour of a metal", "method": {"name": "r²SCAN", "program": "dft", "known_error": "In our tests on 21 metals, its reflectance near 633 nm missed the measured one by 4 percentage points in the median, but by 19 to 28 in copper, TiN and AuAl₂, and in an earlier test by 38 in VN."}, "notes": ["The spectrum is that of independent particles, without local fields or spin–orbit coupling. The free electrons' damping isn't calculated, but taken as 0.1 eV. The transitions between bands are smeared by 0.1 eV, and their lifetimes, which would smooth peaks and dips, are left out.", "A reflectance is a flat surface's at normal incidence, and the colour is that of its mirror reflection in daylight. They and ε are means over polarisations. The film is free-standing and has that mean ε, and the sunlight is AM1.5G. The sphere is far smaller than the wavelength, and a value for a range is a mean over photon energy.", "r²SCAN puts the filled d bands of Au too high, so any transitions from them begin too low, in a true metal by some tenths of an eV.", "The lowest plasmon is taken as the first energy at which ε₁ rises through zero with an ε₂ under 2, or under 5 if that zero is sharp. The strongest peak of energy loss can lie far higher. Over 8 eV ε₁ often grazes zero, so the plasmon can be many eV wide, and another zero could have counted. Its energy hasn't been tested against measurement."], "structure": {"cell": {"a": 18.243, "b": 4.2, "c": 5.58, "beta": 93.96}, "sites": [["Au", "4i", 0.0752, 0, 0.6229], ["Au", "4i", 0.1329, 0, 0.1323], ["Au", "4i", 0.2588, 0, 0.8298], ["Au", "4i", 0.4701, 0, 0.746], ["Sn", "4i", 0.323, 0, 0.4008], ["Si", "2a", 0, 0, 0]], "relaxed_in": "r²SCAN", "starting_structure": "a calculated one from the Alexandria database"}, "values": {"unscreened_plasma_energy_of_free_electrons_eV": 6.01, "least_unscreened_plasma_energy_over_polarisations_eV": 5.31, "polarisation_of_plasmon_and_onset": "in the direction in which the crystal conducts best", "lowest_plasmon_eV": 11.57, "interband_onset_eV": null, "reflectance_percent": {"450 nm": 63, "550 nm": 73, "633 nm": 75, "650 nm": 75}, "permittivity_at_633_nm": {"ε1": -19, "ε2": 18}, "interband_ε2": {"0.5 eV": 125, "0.75 eV": 82, "1 eV": 58, "1.25 eV": 35, "1.5 eV": 26, "2 eV": 17, "3 eV": 8.7, "5 eV": 5.4}, "plasmonic_quality_−ε1/ε2_at_633_nm": 1.1, "colour_CIELAB": {"L*": 88, "a*": -1, "b*": 7, "C*": 7}, "sunlight_absorbed_by_an_opaque_piece_percent": 24, "daylight_through_a_10_nm_film_percent": 25, "width_of_hyperbolic_range_eV": 0.0, "absorption_of_a_small_sphere_in_water_um2_per_um3": {"400 to 700 nm": 17, "700 to 1350 nm": 2.5}, "mean_interband_ε2_from_800_to_2500_nm": 60}, "ground_state": {"method": "r²SCAN", "program": "dft", "energy_above_hull_meV_per_atom": 46, "magnetic_order": "none"}, "notes_on_the_results": {"notes": ["The free electrons' plasma energy is 6.01 eV (6.6 along b, 6.1 at 13° from a and 5.3 at 17° from c). The plasmon is given for light polarised in the direction in which the crystal conducts best. With the transitions between bands, the lowest plasmon lies at 11.57 eV, where that polarisation's ε₁ rises through zero and ε₂, with the free electrons' part, is 1.7.", "For light polarised in the direction in which the crystal conducts best, the ε₂ of the transitions between bands is already over 1 at 0.3 eV, the lowest energy that is looked at, so no onset is given. A clear window, in which it stays under 1 just above the plasmon, is looked for only where the plasmon lies under 5 eV.", "At 633 nm, depending on the polarisation, the reflectance runs from 72 to 78%, a contrast of 6 points.", "The absorption of a small sphere of it in water has no strong, clear peak between 0.5 and 5 eV, but rises to 89 μm² per μm³ by 5 eV. The sphere's plasmon needs ε₁ near −3.5 and a small ε₂."]}, "run_times": {"this_property": ["r²SCAN single point with independent-particle optics (11 atoms, 336 k-points, 168-point k-mesh for the optics, 156 bands, k·p interpolation between the k-points): 38 s on 16 vCPUs (AMD EPYC)."]}}